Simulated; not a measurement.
{"formula": "TiFe6Al5", "space_group": "C2/m", "property": "orbital make-up of the electronic states", "method": {"name": "r²SCAN, with Löwdin's projections of the states", "program": "our DFT code", "known_error": "In our tests on 61 crystals, our DFT code and VASP agreed within 0.05 eV on a centre and 1 point on a share nine times in ten, but another choice of orbitals often changes a share by 10 to 60% of itself, and typically moves a centre by 0.1 eV, or by 0.3 for an early metal's d and 0.7 for a metal's p."}, "notes": ["Our DFT code projects the states on free atoms' orbitals, made orthogonal by Löwdin's method, and our own script averages over energy, so counts and shares are approximate.", "A shell's centre is the mean energy of the middle 80% of its filled states, over all its element's atoms, and its marks are the means around their 10% and 90% points. Its count includes its share of the bonds, so a formally empty shell has one too.", "Energies are from the Fermi level, and states are counted down to −12 eV, or −17 for Ti 3d and Al 3p. A shell may have gaps between its marks, so its centre is a mean and needn't be a level. Weight in a distant band can pull a mark far out, and the centre too.", "Densities of states are of both spins, and are converged to about 5%, except beside narrow peaks and in dips. Those at the Fermi level are averaged over about 0.1 eV, so beside a steep edge they take in its tail.", "The rest of the states lies in shells that aren't named, such as most elements' outer s, or in no orbital, as between the atoms. Most metals' empty p shells aren't projected on, so their neighbours' counts and shares take in part of that weight.", "The remaining notes are on the crystal's structure and ground state.", "r²SCAN puts the magnetic metals Cr, Fe and Co too low in energy beside many of their compounds, so one that has been made can seem unstable, most of all where that element is among its competing phases.", "r²SCAN can give a metal moments that are too large, or that the real one lacks, and can choose the wrong order."], "caution": "The crystal's structure or ground state is in some doubt; see the notes after the results.", "values": {"filled_shells": {"Ti 3d": {"electrons_per_atom": 2.9, "centre_eV": -2.16, "lower_mark_eV": -4.6, "upper_mark_eV": -0.8}, "Fe 3d": {"electrons_per_atom": 7.0, "centre_eV": -2.08, "lower_mark_eV": -4.0, "upper_mark_eV": -0.6}, "Al 3p": {"electrons_per_atom": 2.4, "centre_eV": -3.89, "lower_mark_eV": -7.6, "upper_mark_eV": -1.3}}, "states_at_the_fermi_level_per_eV_per_atom": 0.54, "mean_states_per_eV_per_atom_in_ranges_from_the_fermi_level": {"−1.5 to 0 eV": 1.0, "−0.3 to 0 eV": 0.47, "0 to 0.3 eV": 0.48, "0 to 1.5 eV": 0.61}, "shares_at_the_fermi_level_percent": {"Fe 3d": 77, "Al 3p": 10, "Ti 3d": 5, "the rest": 8}, "states_at_the_fermi_level_per_eV_per_atom_of_its_element": {"Ti 3d": 0.33, "Fe 3d": 0.82, "Al 3p": 0.13}}, "structure": {"cell": {"a": 12.657, "b": 5.89, "c": 4.091, "beta": 104.71}, "sites": [["Ti", "2a", 0, 0, 0], ["Fe", "4h", 0, 0.2506, 0.5], ["Fe", "8j", 0.1763, 0.2509, 0.1409], ["Al", "2b", 0, 0.5, 0], ["Al", "4i", 0.1587, 0, 0.6281], ["Al", "4i", 0.3421, 0, 0.37]], "relaxed_in": "r²SCAN", "starting_structure": "a calculated one from the Alexandria database"}, "ground_state": {"method": "r²SCAN", "program": "our DFT code", "energy_above_hull_meV_per_atom": 71, "magnetic_order": "antiferromagnetic"}, "notes_on_the_results": {"notes": ["Within 1.5 eV of the Fermi level the density of states, per eV and atom and averaged over about 0.1 eV, is highest (1.41) at the lower end of that range. Within 1.5 eV of the Fermi level it is lowest (0.43) at +0.20 eV.", "The remaining notes are on the crystal's structure and ground state.", "The crystal's relaxation began in space group Immm with 12 atoms in the primitive cell, and didn't keep that symmetry.", "Against the structure on which the magnetic orders were first compared, the lowest one's relaxation strains the crystal by up to 3.7% and shifts atoms by up to 0.14 Å."]}, "run_times": {"this_property": ["Our DFT code, r²SCAN single point with density of states (24 atoms, 245 k-points, 1,521-point k-mesh for the density of states, spin-polarised): 3.2 min on 16 vCPUs (AMD EPYC)."]}}